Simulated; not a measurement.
{"formula": "ZnTa2(P2O7)3", "space_group": "P2_1/c", "property": "vacancy", "of": {"defect": "Ta vacancy", "charge": 0}, "method": {"name": "r²SCAN supercell, relaxed in a fixed cell", "program": "dft", "known_error": "In 25 pure metals the vacancy's energy was 0.3 eV from the measured one on average and up to 1.1 eV off, and five vacancies other than O's in compounds with a gap were 0.2 to 1.1 eV too low; no alloy or metallic compound was checked, and of magnetic compounds only two oxides, whose O vacancies were 0.3 and 0.9 eV too high."}, "notes": ["It is in a supercell of 120 atoms that repeats every 10.3 Å.", "In the compound the chemical potential of Ta is at most its element's, and wherever it is lower, the vacancy costs less by as much.", "Only the neutral defect was calculated, though in a crystal with a gap a charged one may cost less.", "The values leave out spin–orbit coupling.", "The remaining notes are on the crystal's structure and ground state.", "In a wide-gap oxide of Ti, V, Nb, Ta, Mo or W, the gap in r²SCAN is typically 0 to 15% below the measured edge of absorption, by our tests.", "With spin–orbit coupling a gap in r²SCAN is usually too narrow, so it needn't be nearer the real one than the gap without."], "caution": "Some of these results are doubtful; see the notes after them.", "values": {"formation_energy_with_its_atom_put_in_its_element_eV": 17.76, "the_same_with_no_atom_moved_eV": 20.27, "element_as": "bcc Ta (space group Im-3m)", "change_of_net_moment_muB": null}, "structure": {"cell": {"a": 6.539, "b": 7.908, "c": 16.585, "beta": 112.21}, "sites": [["Zn", "2a", 0, 0, 0], ["Ta", "4e", 0.2946, 0.0231, 0.3332], ["P", "4e", 0.1809, 0.6031, 0.3383], ["P", "4e", 0.206, 0.1168, 0.5194], ["P", "4e", 0.446, 0.6077, 0.6646], ["O", "2c", 0, 0, 0.5], ["O", "4e", -0.0074, 0.0775, 0.2553], ["O", "4e", 0.1392, 0.4996, 0.404], ["O", "4e", 0.1697, 0.2155, 0.05], ["O", "4e", 0.2035, 0.7049, 0.8558], ["O", "4e", 0.2421, 0.1146, 0.4327], ["O", "4e", 0.2729, 0.6354, 0.5779], ["O", "4e", 0.3576, 0.576, 0.737], ["O", "4e", 0.3874, 0.245, 0.3059], ["O", "4e", 0.399, 0.022, 0.5878], ["O", "4e", 0.4092, 0.5573, 0.3297]], "relaxed_in": "r²SCAN", "starting_structure": "a guess, made by putting other elements into another crystal's structure, and relaxing or resizing it with learned potentials"}, "ground_state": {"method": "r²SCAN", "program": "dft", "energy_above_hull_meV_per_atom": 0, "magnetic_order": "none"}, "notes_on_the_results": {"notes": ["Those differ slightly, which adds to the error of any difference between the runs, and can by itself fail a check.", "Relaxing moves the nearest atoms: 6 O by between 0.56 Å inwards and 0.33 Å outwards. That counts only the distance from the site, and the whole move is up to 2.14 Å. The distances that shorten by 0.4 Å or more, to under 3.6 Å, are 1 O–P from 3.47 to 1.63 Å, 2 O–O from 2.80 to 1.46 Å, 1 P–P from 4.51 to 3.01 Å, 2 O–P from 3.70 to 2.55 Å, 1 O–O from 2.72 to 2.31 Å, 1 O–O from 3.24 to 2.43 Å and 27 more, which may include new bonds. Further out, 1 P and 2 O move by 0.7 to 2.2 Å.", "It has a moment of 0.48 μB. This cell's electrons don't divide between the spins in whole numbers, as a lone defect's would, so its moment is unsure. The crystal's gap in r²SCAN is 3.87 eV, and the vacancy leaves 1.0 electrons in it, about 0.3 eV above the valence band, and 1.0 electrons in it, about 0.7 eV above the valence band, and 1.0 empty states in it, about 0.7 eV above the valence band. Further filled levels lie up to about 0.2 eV above the valence band.", "Many real oxides, nitrides and halides trap a hole on one or two anions beside a cation's vacancy, and a functional without exact exchange tends to spread it. So such a vacancy's empty levels may lie much deeper in the gap, and nothing here shows that it is a shallow acceptor.", "A learned potential (PET-OMat) gave DFT its first guess. It also pushed the atoms around this vacancy to look for other minima, and the lowest that it reached in that way led DFT to the same energy as another starting structure. Ten further starting structures for DFT had a new bond or two between the vacancy's anions, or one anion moved into the empty site. One of the second kind gave the lowest form. Also relaxed: the same site from a starting structure with an anion in the empty site, 0.89 eV higher (its largest move is O's 2.38 Å, its shortest new contact is O–O at 1.41 Å and its highest filled level lies about 0.9 eV above the valence band); the same site from a starting structure with an anion in the empty site, 1.15 eV higher (its largest move is O's 1.80 Å, its shortest new contact is O–O at 1.43 Å and its highest filled level lies about 0.8 eV above the valence band); the same site from a starting structure with bonded anions, 1.37 eV higher (its largest move is O's 2.05 Å, its shortest new contact is O–O at 1.46 Å and its highest filled level lies about 0.7 eV above the valence band); the same site from a starting structure with bonded anions, 1.43 eV higher; the same site from a starting structure with bonded anions, 1.51 eV higher; the same site from its first guess, 1.59 eV higher; the same site from a starting structure with bonded anions, 1.80 eV higher; the same site from a starting structure with an anion in the empty site, 2.08 eV higher.", "The remaining notes are on the crystal's structure and ground state.", "The ground state's band edges weren't searched for again with spin–orbit coupling, so its gap with that may be too wide."]}, "run_times": {"this_property": ["The learned potential PET-OMat, relaxations of a supercell with a vacancy (119 atoms, 1 defect position): 6.5 min on 16 vCPUs (Intel Xeon).", "r²SCAN relaxation in a fixed cell, 27 runs (4 k-points): from 54 s (119 atoms, 14 steps) to 5.3 min (119 atoms, spin-polarised, 13 steps) on 16 vCPUs, summing to 63 min.", "r²SCAN single point, 33 runs: from 13 s (60 atoms, 32 k-points) to 2.5 min (119 atoms, 16 k-points, spin-polarised) on 16 vCPUs, summing to 29 min.", "r²SCAN single point, 7 runs (119 atoms, 4 k-points, spin-polarised): 1.8 to 3.9 min each on 16 vCPUs, summing to 18 min.", "r²SCAN single point (119 atoms, 4 k-points, spin-polarised): 11 min on 32 vCPUs (AMD EPYC).", "Together these used 37 vCPU-hours.", "Its runs, timed or not, include those on the perfect crystal, but not any shared ones behind its element's energy."]}}